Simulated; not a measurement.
{"formula": "MnI2", "space_group": "P-3m1", "property": "band gap", "method": {"name": "HSE06, without phonons or spin–orbit coupling, but for the values that name the coupling", "program": "dft", "known_error": "We have no test on such magnets, and in our tests on 44 magnetic insulators of 3d metals HSE06 missed the measured gap by 0.7 eV on average."}, "notes": ["Whether the gap is direct is judged in the zone of the magnetic cell, which is twice as large as the crystal's primitive cell and folds its bands.", "Excitations within a partly filled d shell can absorb light far below this gap.", "That is with the moments along c, and is only an estimate, since a magnet's band edges may be other states in the two methods.", "The remaining notes are on the crystal's structure and ground state.", "r²SCAN+U+rVV10 can choose the wrong magnetic order, or give one to a crystal that really has none."], "structure": {"cell": {"a": 4.144, "c": 6.843}, "sites": [["Mn", "1a", 0, 0, 0], ["I", "2d", "1/3", "2/3", 0.2438]], "relaxed_in": "r²SCAN+U+rVV10 (U = 1.7 eV on Mn)", "starting_structure": "a calculated one from the Materials Project"}, "values": {"band_gap_eV": 3.27, "gap_type": "indirect", "least_direct_gap_eV": 3.52, "band_gap_with_spin_orbit_eV": 2.95, "sizes_of_the_largest_moments_within_atomic_spheres_μB": {"Mn": 4.63}}, "measured": ["Measured on MnI2 (P-3m1): band gap 4.4 eV (film, 1 layer, scanning tunnelling microscopy and spectroscopy).", "Measured: ordered moment 4.6 μB (trigonal, for Mn, 1.3 K)."], "ground_state": {"method": "r²SCAN+U+rVV10", "program": "dft", "energy_above_hull_meV_per_atom": 0, "band_gap_eV": 2.82, "band_gap_with_spin_orbit_eV": 2.5, "magnetic_order": "antiferromagnetic"}, "notes_on_the_results": {"notes": ["The gap with spin–orbit coupling is HSE06's, less the 0.32 eV that the coupling takes from the gap in r²SCAN+U+rVV10 on this structure."]}, "run_times": {"this_property": ["HSE06 single point with band energies (6 atoms, 50 k-points, bands at 3 k-points, spin-polarised): 71 s on 16 vCPUs (Intel Xeon).", "PBEsol+U single point (6 atoms, 36 k-points, spin-polarised): 9 s on 4 vCPUs (AMD EPYC).", "HSE06 single point (6 atoms, 50 k-points, spin-polarised): 33 s on 16 vCPUs (Intel Xeon).", "Together these used 28 vCPU-minutes."]}}